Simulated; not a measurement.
{"formula": "LaPt2", "space_group": "Fd-3m", "property": "phonon-limited electrical resistivity", "method": {"name": "Harmonic phonons and their coupling to the electrons by linear response in PBEsol, with spin–orbit coupling, and then the Boltzmann equation, whose result our own script scales to the converged plasma energy", "program": "dft", "known_error": "In our tests on 16 heavy metals it gave 0.6 to 1.3 times the measured resistivities, and typically 0.85 times."}, "notes": ["The mesh of phonons stands for a supercell 13 Å wide. The electrons' smearing of 0.4 eV, with which the phonons were calculated, can hide a weak charge-density wave. For the sums over the Fermi surface, the phonons and their coupling were interpolated onto a much denser mesh.", "The wire is a square one along an edge of the cubic cell, whose walls scatter every electron diffusely. Wires in other directions may differ: in our two tests on cubic metals, they gave up to 7% more in NiAl, and about twice as much in ReO₃.", "In our tests on 19 superconductors, which were without spin–orbit coupling, λ in PBEsol missed the value inferred from experiment by a factor of 1.4 on average.", "It's in PBEsol since we don't run r²SCAN's linear response with spin–orbit coupling."], "caution": "Some of these results are doubtful; see the notes after them.", "values": {"resistivity_300K_microohm_cm": 38, "resistivity_rise_300K_percent_per_K": 0.35, "resistivity_77K_microohm_cm": 7.8, "resistivity_of_8nm_wire_along_best_of_three_axes_300K_microohm_cm": 63, "current_weighted_mean_free_path_300K_nm": 7.8, "drude_lifetime_300K_fs": 18, "electronic_thermal_conductivity_by_wiedemann_franz_300K_W_per_m_K": 19, "plasma_energy_eV": 2.7, "root_mean_square_fermi_speed_1e6_m_per_s": 0.39, "states_of_both_spins_at_fermi_level_per_eV_per_atom": 0.36, "electron_phonon_coupling_lambda": 0.23, "transport_electron_phonon_coupling": 0.23, "phonon_energy_below_which_half_of_the_transport_coupling_lies_meV": 10, "phonon_energy_below_which_half_of_the_resistivity_at_77K_lies_meV": 9.3}, "structure": {"origin_choice": 2, "cell": {"a": 7.823}, "sites": [["La", "8a", 0.125, 0.125, 0.125], ["Pt", "16d", 0.5, 0.5, 0.5]], "relaxed_in": "r²SCAN", "starting_structure": "a measured one from the Crystallography Open Database"}, "ground_state": {"method": "r²SCAN", "program": "dft", "energy_above_hull_meV_per_atom": 10, "magnetic_order": "none"}, "notes_on_the_results": {"notes": ["The values aren't for the structure given, but for the one to which it relaxes again in PBEsol without spin–orbit coupling, where its volume is 2.8% smaller.", "In μΩ cm, the resistivity is 1207 times the transport coupling, λ_tr, over the square of the plasma energy in eV, times 0.98 for how fully 300 K excites the phonons, and times 1.01 for the rest: the current favours the states that scatter least, and the bands change within kT of the Fermi level. The rise with temperature and the value at 77 K are by Ziman's formula, which at 77 K lay 10 to 80% above the full Boltzmann equation in our tests.", "The mean free path isn't scaled to the converged plasma energy, and its convergence with the mesh for the Fermi surface wasn't checked. With an eighth of the points on the mesh for the Fermi surface, the resistivity comes out 1% lower, and the wire's differs by 1%. The full mesh's density of states is within 3% of the converged one. The phonons' own mesh wasn't refined. At q = (0.5, 0.5, 0.5) in the reciprocal axes of the cell that is given, where a distortion would double the primitive cell, the phonons are merely interpolated, so an instability there could be missed."]}, "run_times": {"this_property": ["PBEsol single point, 2 runs (6 atoms): 6 s (4×4×4 k-mesh) and 7 s (9×9×9 k-mesh) on 4 vCPUs (AMD EPYC).", "PBEsol relaxation (6 atoms, 7×7×7 k-mesh, 5 steps): 10 s on 4 vCPUs (AMD EPYC).", "PBEsol+SOC DFPT electron–phonon coupling with its ground state, Boltzmann resistivity and Eliashberg equations (6 atoms, 128 k-points, 16-point q-mesh, 3,456-point fine k- and q-mesh): 47 min on 60 vCPUs (Intel Xeon).", "Together these used 47 vCPU-hours."]}}